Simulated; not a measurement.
{"formula": "KPrP4O12", "space_group": "P2_1", "property": "relaxed structure and formation energy", "method": {"name": "r²SCAN", "program": "our DFT code", "known_error": "On compounds of trivalent lanthanides with 4f in the core in our tests, it missed measured volumes by 1.5% and five formation enthalpies by 0.1 eV per atom on average. Its competing phases and elements may have used any of our builds. Put on one zero, their energies agreed within 0.13 meV per atom in nine of ten, but about one magnetic run in fifty ended in another state."}, "notes": ["A learned potential took the relaxation's first steps, and DFT finished it. No distortion of lower symmetry was looked for, except any that an order of spins or orbitals brings, so the crystal may be unstable against one.", "The hull is built from a list of measured and predicted phases of these elements, in the same method. Most of those were relaxed by a learned potential and then loosely by DFT, which in a few left the potential's cell as it was.", "A label such as P1 counts that element's sites, in the structure's order.", "The formation energy is relative to bcc K, double hcp Pr, black P (measured enthalpies usually start from red P or else from white P, which lies higher) and O₂ molecules.", "Pr is calculated as trivalent, with its 4f electrons held in the core, so their moment and levels are left out. Its PAW file is pslibrary's, regenerated with an added f projector that was set by agreement with VASP.", "Holding 4f in the core leaves false steps in formation energy from one lanthanide to the next. In our tests against measurement, and relative to La₂O₃, the sesquioxides in plain r²SCAN are bound too weakly by 0.4 eV for each Pr, 0.25 for Nd and 0.1 for Sm, and too strongly by up to 0.1 for Tb to Er and 0.2 for Tm. Gd's and Lu's, with 4f in the valence, are 0.15 and 0.2 too weak on that scale. The steps are smaller in alloys. The energy above the hull mostly cancels these steps. A frozen 4f shell overstates the lanthanides' contraction. In our r²SCAN tests against measured cells, insulators' volumes were typically 2% too large with Pr or Nd and 1 to 2% too small with Dy to Tm, against 0.5% too large with Y, La or Lu. Pr's filled 4f level can really lie above the anions' bands, and narrow the gap greatly. Pr₂O₃'s measured optical gap is 3.9 eV (quoted by Boust et al., arXiv:2110.00400), while in our test HSE06 gave 5.3 with Pr's 4f shell frozen.", "The gap in r²SCAN is usually too narrow, unless a real 4f level lies inside it."], "structure": {"cell": {"a": 7.317, "b": 8.514, "c": 8.06, "beta": 92.02}, "sites": [["K", "2a", 0.2301, -0.0111, 0.2797], ["Pr", "2a", 0.2654, 0.3043, 0.7573], ["P", "2a", 0.0664, 0.9275, 0.9001], ["P", "2a", 0.1223, 0.5577, 0.3965], ["P", "2a", 0.3972, 0.7268, 0.8946], ["P", "2a", 0.4983, 0.9521, 0.6196], ["O", "2a", 0.039, 0.7113, 0.3495], ["O", "2a", 0.0442, 0.423, 0.2742], ["O", "2a", 0.0621, 0.3956, 0.9646], ["O", "2a", 0.1097, 0.5, 0.5697], ["O", "2a", 0.1848, 0.0681, 0.9253], ["O", "2a", 0.1869, 0.7737, 0.8698], ["O", "2a", 0.3304, 0.0512, 0.612], ["O", "2a", 0.3312, 0.5653, 0.3456], ["O", "2a", 0.417, 0.5674, 0.822], ["O", "2a", 0.4592, 0.7567, 0.0699], ["O", "2a", 0.4707, 0.3505, 0.5273], ["O", "2a", 0.4916, 0.3501, 0.2145]], "relaxed_in": "r²SCAN", "before_relaxation": {"source": "a measured one from the Crystallography Open Database", "space_group": "P2_1", "cell": {"a": 7.287, "b": 8.457, "c": 8.027, "beta": 91.99}, "sites": [["K", "2a", 0.2277, 0, 0.28], ["Pr", "2a", 0.2653, 0.305, 0.758], ["P", "2a", 0.0652, 0.9278, 0.9014], ["P", "2a", 0.1225, 0.5577, 0.3953], ["P", "2a", 0.3965, 0.7262, 0.8956], ["P", "2a", 0.4986, 0.9518, 0.6198], ["O", "2a", 0.038, 0.7114, 0.349], ["O", "2a", 0.043, 0.4221, 0.2744], ["O", "2a", 0.0646, 0.3965, 0.9646], ["O", "2a", 0.1115, 0.4996, 0.569], ["O", "2a", 0.1825, 0.0696, 0.9265], ["O", "2a", 0.1865, 0.7739, 0.873], ["O", "2a", 0.3309, 0.0515, 0.6137], ["O", "2a", 0.3309, 0.565, 0.3433], ["O", "2a", 0.4143, 0.566, 0.8242], ["O", "2a", 0.4617, 0.7567, 0.0696], ["O", "2a", 0.4695, 0.3515, 0.5283], ["O", "2a", 0.4926, 0.3478, 0.2153]]}}, "values": {"formation_energy_eV_per_atom": -2.651, "energy_above_hull_meV_per_atom": 0, "band_gap_eV": 6.22, "gap_is_direct": false, "least_direct_gap_eV": 6.24, "density_g_per_cm3": 3.28, "volume_Å3_per_atom": 13.94, "magnetic_order_without_4f_moments": "none", "dimensions_of_bonding": 3, "is_polar": true, "nearest_neighbours_Å": {"P–O": 1.49, "Pr–O": 2.4, "K–O": 2.8}, "neighbours": {"K": "8 O at 2.80 to 3.13 Å [2 more O at 3.67 to 3.72 Å]", "Pr": "8 O at 2.40 to 2.55 Å", "P1, P2, P3 and P4": "4 O at 1.49 to 1.61 Å", "O1, O3, O4, O5, O7, O9, O10 and O11": "1 P at 1.49 Å, 1 Pr at 2.40 to 2.55 Å and 1 K at 2.80 to 3.13 Å", "O2, O6, O8 and O12": "2 P at 1.59 to 1.61 Å (133 to 144° apart)"}, "shortest_distances_of_other_pairs_Å": {"K–P": 3.29, "K–Pr": 3.95}, "lowest_mixture_of_other_formulas": [{"formula": "PrP3O9", "space_group": "C222_1", "share_of_atoms": 0.722, "formation_energy_eV_per_atom": -2.706, "structure_is_from": "the Materials Project"}, {"formula": "KPO3", "space_group": "P2_1/c", "share_of_atoms": 0.278, "formation_energy_eV_per_atom": -2.45, "structure_is_from": "the Materials Project"}], "energy_above_that_mixture_meV_per_atom": -15}, "measured": ["Measured at an unlisted temperature: a = 7.287 Å, b = 8.457 Å, c = 8.027 Å and β = 91.99° (Oudahmane et al., Acta Crystallographica E, 2010; COD 2227111). The relaxed volume is 1.5% larger. In the measured cell, the relaxed fractional coordinates put every atom within 0.10 Å of its measured place.", "Measured: volume 13.73 Å³/atom (296 K, diffraction)."], "notes_on_the_results": {"notes": ["Through its 8 O, Pr shares corners with 8 P. Through its 4 O, each P shares corners with 2 Pr and 2 P (P–O–P 133 to 144°). That count leaves out K.", "Another structure of this formula, one from the Materials Project in space group C2/c, lies 1 meV per atom above the crystal, which counts as a tie, and has nearly the same volume.", "The relaxed crystal is itself among the listed phases, one from the Materials Project, and the Materials Project or the COD lists a sample in its space group.", "No moments survive from a start with parallel spins.", "The band gap is indirect, from a point near k = (0.39, 0, 0.39) to Γ. The least direct gap lies at Γ. Here k is in the reciprocal axes of the conventional cell."]}, "run_times": {"relaxation_and_ground_state": ["The learned potential PET-OMat, first guess at the structure, which DFT may not use (36 atoms): 12 s on 4 vCPUs (AMD EPYC).", "Our DFT code, r²SCAN single point, 2 runs (36 atoms): 17 s (3×3×3 k-mesh, spin-polarised) and 24 s (90 k-points) on 16 vCPUs (AMD EPYC).", "Our DFT code, r²SCAN relaxation (36 atoms, 3×3×3 k-mesh, 8 steps): 28 s on 16 vCPUs (AMD EPYC).", "Our DFT code, r²SCAN single point with band energies, 2 runs (36 atoms, 24 k-points): 20 s (bands at 15 k-points) and 37 s (bands at 65 k-points) on 16 vCPUs (AMD EPYC).", "Together these used 34 vCPU-minutes."]}}